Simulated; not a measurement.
{"material": "amorphous SiO₂/largely crystalline HfO₂ with an oxide layer of 50% Ge and 50% Pm", "family": "dipole layers between amorphous silica and largely crystalline hafnia", "design": {"dopant": "Pm", "codopant": "Ge", "share": 50}, "added_cations_1e14_per_cm2": {"Ge": 3.63, "Pm": 3.63}, "method": "Learned potentials made this structure. NEP89 quenched the two films, and PET-MAD relaxed them, and then, with every mass set to 25 u, melted the middle of the stack at 5000 K, held it at 3200 K for 4.5 ps, cooled it to 1400 K in 9 ps and then to 100 K, and relaxed it. r²SCAN in our DFT code at 500 eV (PAW, Γ point, dipole correction) then relaxed it for up to 12 steps, towards 0.12 eV/Å. Atoms tagged 0 stayed where the potentials put them, and those tagged 2 moved as one body. The undoped stacks' and crystalline oxides' values were calculated beforehand in our DFT code, with the same PAW files. A threshold shift is the vacuum step of a blank, which is the same stack with a layer of HfO₂, less this stack's. The learned potential is poor for open 4f shells, so it melted La in place of Pm, and only the DFT relaxation tells the two apart. There Pm is trivalent, with its 4f electrons held in the core, so their levels are left out of the gap.", "check_against_measurements": "This method missed its check: for six elements, differences between mean shifts were 0.32 V off, where 0.25 was allowed and predicting no change gives 0.44. That supports a large change's direction, and not its size. The other quantities are unchecked. No measured shift was compared for Ge. No measured shift was compared for Pm.", "limits": "There is no silicon channel, gate metal or fixed charge, and the layer was put at the interface by hand. The potentials have no explicit long-range electrostatics. PET-MAD's energies favour large dipoles more than r²SCAN's do, so it probably exaggerates differences between layers. The slab's free faces can set its gap. The melt's height is fixed by an assumed volume for each oxide, which the added thickness mostly repeats.", "note": "This is one small glass. Its step scatters from glass to glass by 0.6 to 1.2 V, depending on the layer, so only the mean of many is a prediction. A state's shares are as our DFT code divides it among the atoms, and another division would give other shares.", "caution": "Some of these results are doubtful; see the notes after them.", "zero_of_the_shifts": "The blank only adds HfO₂ to HfO₂, which should shift nothing, yet its vacuum step lies 0.26 ± 0.05 V from that of the stack with no layer, for an unknown cause. So the zero of these shifts is unsure by about that much, and those from the blank were mostly more negative than the measured ones. This layer's mean shift is negative from the blank and positive from the stack with no layer, so the calculation doesn't show which way it moves a threshold.", "threshold_shift_of_all_cells_V": {"mean": -0.233, "standard_error": 0.072, "cells": 126, "mean_from_the_stack_with_no_layer": 0.036}, "r2SCAN": {"vacuum_step_hafnia_less_silica_eV": -0.889, "slab_gap_eV": 3.992, "highest_filled_state_shares": {"O": 0.95, "Si": 0.0, "Hf": 0.05, "Pm": 0.0, "Ge": 0.0}, "lowest_empty_state_shares": {"O": 0.62, "Si": 0.03, "Hf": 0.09, "Pm": 0.06, "Ge": 0.21}, "threshold_shift_V": -0.703, "largest_force_left_eV_per_angstrom": 0.108, "dopants": {"Ge": {"effective_coordination_number": 3.95, "oxygen_bond_angstrom": 1.754, "share_of_its_oxygens_on_Si": 0.15, "share_of_its_oxygens_on_Hf": 0.38}, "Pm": {"effective_coordination_number": 5.03, "oxygen_bond_angstrom": 2.353, "share_of_its_oxygens_on_Si": 0.37, "share_of_its_oxygens_on_Hf": 0.47}}, "Si_O_Si_bridges": 45, "oxygens_on_one_Si": 6, "O_O_bonds": 0}, "structure_from_the_learned_potentials": {"cell_angstrom": [10.5, 10.5, 29.0], "elements": "O O O Si O Si O Si O O O Si Si O Si O Si O O Si O O O Si Si O O O Si Si O Si O Si O Si O Si O Si O O Si O Si O O O O Si O O O O O O O O O O Si O Si O Si O O O O O Si O O O O O Hf O Hf Hf Hf Hf O O O O Hf O O Hf O O Hf O O Hf O O Hf O O O Hf O O O O Hf O Hf Hf O O O Hf O Hf O Hf O Hf O O Hf O O O O O O O O O O Hf Hf O Hf O Hf O O Hf O Pm O Ge Pm O Pm O O O O O Ge O O Ge O O O Pm Ge O O", "tags": "0001011001011100000101101101110001101010100110110100101011000011010100011111211122112121222222122211211121212212221112121112222121121121221221121111111111111111111111", "positions_angstrom": [[5.747, 2.725, 7.533], [1.735, 3.892, 5.564], [0.318, 4.396, 7.711], [6.234, 3.118, 8.992], [6.294, 5.914, 7.393], [4.931, 4.007, 11.532], [1.46, 3.895, 10.023], [0.259, 4.372, 6.084], [9.318, 0.576, 5.303], [9.268, 6.834, 12.373], [5.131, 6.697, 5.297], [9.587, 9.696, 10.545], [0.55, 4.999, 9.212], [8.975, 4.31, 12.66], [8.843, 1.992, 5.963], [10.344, 5.91, 5.68], [7.461, 5.685, 8.495], [9.013, 8.357, 5.943], [1.593, 8.544, 7.667], [7.972, 7.294, 13.249], [6.5, 4.325, 5.342], [5.578, 8.772, 9.856], [9.456, 10.17, 12.124], [5.953, 2.95, 5.944], [1.498, 8.046, 9.209], [6.832, 7.777, 12.146], [3.918, 0.04, 8.53], [9.753, 5.251, 10.198], [9.817, 5.368, 11.857], [4.232, 8.925, 8.926], [9.634, 3.344, 5.473], [9.035, 6.769, 6.145], [1.346, 0.962, 8.335], [1.841, 3.998, 11.612], [5.352, 2.414, 12.002], [6.416, 5.857, 5.764], [0.354, 8.767, 10.132], [2.049, 9.017, 6.184], [6.523, 1.685, 9.732], [10.226, 0.905, 8.366], [7.087, 6.568, 9.802], [4.352, 7.884, 7.636], [3.193, 3.701, 6.292], [1.301, 6.442, 9.146], [6.9, 8.023, 10.498], [0.735, 9.336, 5.327], [2.962, 8.421, 9.822], [5.836, 4.911, 12.457], [9.304, 1.963, 7.532], [6.549, 1.54, 11.324], [8.743, 6.346, 7.717], [9.842, 10.011, 7.639], [1.644, 2.602, 12.422], [4.4, 3.028, 5.379], [9.236, 9.863, 16.408], [3.531, 5.275, 6.774], [5.177, 3.936, 9.914], [6.717, 0.102, 12.139], [7.236, 1.981, 5.628], [2.794, 10.474, 6.292], [9.833, 9.723, 6.039], [7.792, 6.409, 5.189], [8.303, 0.628, 12.72], [8.203, 8.943, 10.172], [3.943, 6.858, 6.4], [9.717, 0.677, 9.869], [7.516, 4.09, 8.812], [8.392, 8.675, 14.065], [2.828, 7.73, 5.586], [3.059, 2.506, 7.415], [2.815, 0.906, 7.644], [8.031, 2.028, 11.86], [2.289, 0.414, 19.922], [9.315, 0.287, 19.899], [9.16, 5.393, 20.018], [5.274, 4.341, 16.26], [0.484, 5.617, 23.38], [7.284, 10.27, 18.611], [8.457, 5.872, 16.451], [0.509, 1.409, 19.69], [2.235, 8.281, 22.276], [7.482, 5.618, 23.38], [9.343, 2.797, 20.221], [10.122, 5.243, 17.551], [7.484, 6.87, 21.797], [5.831, 7.812, 19.914], [9.233, 8.281, 22.278], [7.166, 5.445, 17.975], [7.481, 4.146, 21.992], [5.73, 3.03, 22.282], [0.482, 9.396, 21.993], [9.231, 4.47, 23.808], [7.484, 0.365, 23.386], [7.481, 1.619, 21.805], [0.695, 8.173, 18.034], [0.483, 0.364, 23.387], [5.737, 9.718, 23.808], [2.233, 4.467, 23.81], [5.934, 3.876, 18.236], [0.567, 0.076, 18.169], [7.486, 9.398, 21.989], [2.476, 8.206, 20.146], [7.775, 6.704, 19.664], [8.444, 4.036, 15.762], [5.728, 1.662, 23.759], [8.098, 0.998, 14.253], [2.231, 6.91, 23.748], [0.231, 4.427, 19.42], [5.733, 6.912, 23.75], [3.982, 5.617, 23.378], [5.739, 9.039, 18.253], [3.979, 4.144, 21.99], [9.231, 9.716, 23.811], [9.234, 1.66, 23.759], [2.328, 9.437, 18.492], [4.932, 5.08, 19.417], [1.127, 6.488, 17.151], [2.23, 1.657, 23.761], [9.385, 9.275, 18.469], [5.73, 4.472, 23.804], [3.8, 1.717, 19.654], [5.738, 2.489, 20.027], [4.392, 10.409, 18.747], [2.231, 3.027, 22.285], [0.482, 6.869, 21.795], [3.983, 6.87, 21.795], [2.235, 9.715, 23.806], [3.901, 7.69, 17.98], [9.235, 6.91, 23.752], [8.119, 7.688, 17.844], [1.904, 5.65, 18.928], [0.482, 1.617, 21.803], [2.133, 2.949, 20.144], [5.456, 1.734, 15.328], [9.231, 3.029, 22.284], [3.667, 6.6, 19.662], [3.98, 1.618, 21.803], [5.736, 8.281, 22.276], [0.316, 2.793, 18.209], [3.985, 0.364, 23.386], [3.987, 9.397, 21.992], [2.714, 9.804, 16.524], [7.683, 1.483, 19.71], [0.483, 4.144, 21.993], [4.554, 6.756, 15.612], [7.509, 2.567, 18.071], [9.785, 8.775, 15.181], [7.24, 3.693, 13.828], [3.396, 4.372, 11.785], [5.727, 10.157, 14.506], [0.917, 5.2, 12.204], [2.972, 3.206, 14.98], [10.017, 7.109, 15.765], [2.918, 0.568, 13.98], [5.835, 8.737, 16.287], [1.958, 2.06, 14.058], [2.488, 6.27, 15.821], [0.502, 1.839, 14.901], [2.444, 9.568, 14.838], [4.152, 2.606, 17.786], [7.466, 6.32, 14.491], [9.069, 8.164, 20.152], [9.437, 1.93, 16.413], [4.327, 2.846, 16.009], [0.799, 9.148, 14.382], [3.808, 8.601, 14.284]]}, "structure_after_r2SCAN": {"cell_angstrom": [10.5, 10.5, 29.0], "elements": "O O O Si O Si O Si O O O Si Si O Si O Si O O Si O O O Si Si O O O Si Si O Si O Si O Si O Si O Si O O Si O Si O O O O Si O O O O O O O O O O Si O Si O Si O O O O O Si O O O O O Hf O Hf Hf Hf Hf O O O O Hf O O Hf O O Hf O O Hf O O Hf O O O Hf O O O O Hf O Hf Hf O O O Hf O Hf O Hf O Hf O O Hf O O O O O O O O O O Hf Hf O Hf O Hf O O Hf O Pm O Ge Pm O Pm O O O O O Ge O O Ge O O O Pm Ge O O", "tags": "0001011001011100000101101101110001101010100110110100101011000011010100011111211122112121222222122211211121212212221112121112222121121121221221121111111111111111111111", "positions_angstrom": [[5.747, 2.725, 7.533], [1.735, 3.892, 5.564], [0.318, 4.396, 7.711], [6.227, 3.132, 8.995], [6.294, 5.914, 7.393], [4.914, 4.024, 11.551], [1.546, 3.902, 9.93], [0.259, 4.372, 6.084], [9.318, 0.576, 5.303], [9.268, 6.721, 12.22], [5.131, 6.697, 5.297], [9.58, 9.678, 10.508], [0.588, 4.992, 9.186], [8.83, 4.212, 12.499], [8.843, 1.992, 5.963], [10.344, 5.91, 5.68], [7.461, 5.685, 8.495], [9.013, 8.357, 5.943], [1.593, 8.544, 7.667], [7.996, 7.181, 13.117], [6.5, 4.325, 5.342], [5.578, 8.776, 9.834], [9.442, 10.136, 12.078], [5.953, 2.95, 5.944], [1.505, 8.044, 9.208], [6.814, 7.727, 12.092], [3.918, 0.04, 8.53], [9.767, 5.162, 10.123], [9.775, 5.222, 11.777], [4.228, 8.927, 8.92], [9.634, 3.344, 5.473], [9.035, 6.769, 6.145], [1.346, 0.962, 8.335], [1.869, 3.911, 11.527], [5.351, 2.422, 11.968], [6.416, 5.857, 5.764], [0.356, 8.766, 10.112], [2.049, 9.017, 6.184], [6.489, 1.679, 9.7], [10.226, 0.905, 8.366], [7.077, 6.556, 9.792], [4.352, 7.884, 7.636], [3.193, 3.701, 6.292], [1.306, 6.448, 9.14], [6.89, 8.017, 10.463], [0.735, 9.336, 5.327], [2.965, 8.422, 9.821], [5.747, 4.899, 12.576], [9.304, 1.963, 7.532], [6.51, 1.51, 11.285], [8.743, 6.346, 7.717], [9.842, 10.011, 7.639], [1.799, 2.411, 12.138], [4.4, 3.028, 5.379], [9.56, 9.698, 16.054], [3.531, 5.275, 6.774], [5.208, 3.976, 9.936], [6.669, 0.048, 12.066], [7.236, 1.981, 5.628], [2.794, 10.474, 6.292], [9.833, 9.723, 6.039], [7.792, 6.409, 5.189], [8.272, 0.559, 12.67], [8.195, 8.93, 10.125], [3.943, 6.858, 6.4], [9.706, 0.669, 9.858], [7.516, 4.09, 8.812], [8.488, 8.538, 13.881], [2.828, 7.73, 5.586], [3.059, 2.506, 7.415], [2.815, 0.906, 7.644], [7.994, 1.96, 11.826], [2.604, 0.11, 19.484], [9.606, 0.018, 19.431], [9.453, 5.114, 19.523], [5.416, 4.229, 15.85], [0.774, 5.307, 22.917], [7.558, 10.009, 18.19], [8.71, 5.637, 16.088], [0.815, 1.124, 19.23], [2.525, 7.972, 21.812], [7.773, 5.308, 22.917], [9.64, 2.519, 19.753], [10.417, 4.961, 17.063], [7.775, 6.56, 21.333], [6.101, 7.537, 19.488], [9.523, 7.971, 21.815], [7.434, 5.163, 17.586], [7.772, 3.836, 21.529], [6.02, 2.72, 21.819], [0.773, 9.087, 21.529], [9.522, 4.16, 23.344], [7.775, 0.056, 22.923], [7.771, 1.31, 21.341], [0.991, 7.869, 17.586], [0.774, 0.055, 22.923], [6.028, 9.409, 23.344], [2.523, 4.158, 23.347], [6.189, 3.609, 17.812], [0.9, -0.249, 17.776], [7.776, 9.089, 21.526], [2.791, 7.894, 19.667], [8.031, 6.415, 19.241], [8.623, 3.787, 15.419], [6.018, 1.352, 23.296], [8.062, 0.904, 14.197], [2.522, 6.6, 23.285], [0.506, 4.137, 18.902], [6.023, 6.603, 23.287], [4.272, 5.308, 22.915], [6.062, 8.741, 17.783], [4.27, 3.835, 21.527], [9.521, 9.407, 23.347], [9.525, 1.35, 23.296], [2.63, 9.142, 18.046], [5.28, 4.791, 19.066], [1.425, 6.212, 16.659], [2.521, 1.348, 23.298], [9.682, 8.998, 18.054], [6.021, 4.162, 23.341], [4.092, 1.402, 19.208], [6.029, 2.202, 19.571], [4.694, 10.129, 18.24], [2.521, 2.718, 21.822], [0.773, 6.56, 21.332], [4.274, 6.56, 21.332], [2.526, 9.406, 23.342], [4.278, 7.358, 17.491], [9.526, 6.601, 23.289], [8.295, 7.459, 17.413], [2.225, 5.354, 18.412], [0.773, 1.308, 21.34], [2.411, 2.646, 19.667], [5.514, 1.724, 14.861], [9.521, 2.72, 21.821], [3.986, 6.307, 19.181], [4.27, 1.309, 21.34], [6.026, 7.972, 21.813], [0.544, 2.473, 17.71], [4.276, 0.055, 22.922], [4.278, 9.088, 21.529], [2.965, 9.485, 16.044], [7.969, 1.209, 19.256], [0.773, 3.835, 21.53], [4.833, 6.626, 15.108], [7.766, 2.294, 17.618], [9.995, 8.578, 14.814], [7.182, 3.534, 13.742], [3.38, 4.404, 11.751], [5.602, 10.089, 14.215], [0.847, 4.978, 12.197], [2.906, 2.983, 14.77], [10.233, 6.901, 15.359], [3.115, 0.349, 13.643], [6.019, 8.583, 15.796], [2.058, 1.782, 13.751], [2.751, 6.128, 15.291], [0.567, 1.424, 14.452], [2.608, 9.264, 14.37], [4.376, 2.414, 17.385], [7.508, 6.174, 14.331], [9.352, 7.86, 19.696], [9.583, 1.719, 16.018], [4.388, 2.772, 15.635], [0.969, 8.882, 13.899], [4.01, 8.39, 13.77]]}, "notes_on_the_results": {"known_limit": "Where our DFT code holds a lanthanide's 4f shell in the core, it uses pslibrary's PAW files with an added f projector. That projector was set by agreement with VASP, so a repeat in VASP isn't wholly independent. "}, "run_times": ["melt and quench of 2 cells with the learned potential PET-MAD, 64 runs (166 atoms): 2,229 to 7,440 s each on 4 vCPUs (AMD EPYC, Intel Xeon).", "r²SCAN relaxation in our DFT code, 127 runs (166 atoms): 146 to 2,264 s each on 16 vCPUs (AMD EPYC, Intel Xeon).", "HSE06 single point in our DFT code, 4 runs (166 atoms): 524 to 1,050 s each on 16 vCPUs (AMD EPYC, Intel Xeon)."]}